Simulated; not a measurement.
{"formula": "Yb2Zn(SO4)2(TeO3)2", "space_group": "P-1", "property": "relaxed structure and formation energy", "method": {"name": "r²SCAN", "program": "dft", "known_error": "On oxides and halides in our tests, it missed measured formation enthalpies by 0.07 eV per atom and volumes by 1% on average."}, "notes": ["DFT took every step of the relaxation. No distortion of lower symmetry was looked for, except any that an order of spins or orbitals brings, so the crystal may be unstable against one.", "The values with spin–orbit coupling rest on a further run, with no atom moved and the spins started along c. All the others leave it out.", "The hull is built from a list of measured and predicted phases of these elements, in the same method. Most of those were relaxed by a learned potential and then loosely by DFT, which in a few left the potential's cell as it was.", "A label such as O1 counts that element's sites, in the structure's order.", "Our list of phases has no other structure of this formula, so none was compared.", "r²SCAN binds trivalent Yb too weakly, by about 0.6 eV for each Yb atom beyond its usual error, and divalent YbCl₂ by 0.4, in our tests against measurement. It also puts Yb's filled 4f levels too high, which narrows the gap of a compound of divalent Yb or closes it.", "Beside the open 4f shell of trivalent Ce, Eu or Yb, the gap in r²SCAN usually opens at the 4f levels, and was 4 to 8 times too narrow in our tests on five oxides.", "With spin–orbit coupling a gap in r²SCAN is usually too narrow, so it needn't be nearer the real one than the gap without.", "r²SCAN can choose the wrong magnetic order, or give one to a crystal that really has none."], "caution": "Some of these results are doubtful; see the notes after them.", "values": {"formation_energy_eV_per_atom": -1.957, "energy_above_hull_meV_per_atom": 0, "cohesive_energy_eV_per_atom": 4.61, "band_gap_eV": 0.83, "gap_is_direct": false, "least_direct_gap_eV": 0.85, "density_g_per_cm3": 5.3, "volume_Å3_per_atom": 14.26, "magnetic_order": "ferromagnetic", "kind_of_order_is_decided_in_this_method": false, "net_moment_μB_per_formula_unit": 2.0, "formation_energy_with_spin_orbit_eV_per_atom": -1.963, "band_gap_with_spin_orbit_eV": 0.71, "dimensions_of_bonding": 3, "is_polar": false, "nearest_neighbours_Å": {"S–O": 1.47, "Te–O": 1.87, "Zn–O": 2.02, "Yb–O": 2.21}, "neighbours": {"Yb": "7 O at 2.21 to 2.49 Å", "Zn": "6 O (2 at 2.02, 2 at 2.11 and 2 at 2.14 Å) [ZnO₆ octahedron, angles 84 to 96°]", "Te": "3 O (1 at 1.87, 1 at 1.88 and 1 at 1.90 Å) [TeO₃ trigonal pyramid]", "S": "4 O (1 at 1.47 and 3 at 1.48 Å)", "O1": "1 S at 1.48 Å and 1 Zn at 2.14 Å (S–O–Zn 129°)", "O2": "1 Te at 1.87 Å, 1 Zn at 2.11 Å and 1 Yb at 2.21 Å", "O3, O4 and O5": "1 S at 1.47 to 1.48 Å and 1 Yb at 2.24 to 2.28 Å", "O6": "1 Te at 1.88 Å and 2 Yb at 2.24 and 2.31 Å", "O7": "1 Te at 1.90 Å, 1 Zn at 2.02 Å (Te–O–Zn 121°) and 1 Yb at 2.49 Å"}, "shortest_distances_of_other_pairs_Å": {"Yb–Zn": 3.32, "Yb–Yb": 3.76}, "lowest_mixture_of_other_formulas": [{"formula": "Yb2Te2S2O13", "space_group": "P-1", "share_of_atoms": 0.905, "formation_energy_eV_per_atom": -1.969}, {"formula": "ZnO", "space_group": "P6_3mc", "share_of_atoms": 0.095, "formation_energy_eV_per_atom": -1.636, "structure_is_from": "the Materials Project"}], "energy_above_that_mixture_meV_per_atom": -19}, "structure": {"cell": {"a": 5.414, "b": 8.092, "c": 8.06, "alpha": 112.76, "beta": 107.37, "gamma": 96.89}, "sites": [["Yb", "2i", 0.338, 0.2673, 0.4723], ["Zn", "1a", 0, 0, 0], ["Te", "2i", 0.3685, 0.7316, 0.8465], ["S", "2i", 0.0821, 0.7824, 0.2731], ["O", "2i", 0.0422, 0.2211, 0.9183], ["O", "2i", 0.054, 0.8006, 0.7607], ["O", "2i", 0.1264, 0.3136, 0.6864], ["O", "2i", 0.2058, 0.9748, 0.4276], ["O", "2i", 0.2952, 0.683, 0.2711], ["O", "2i", 0.3649, 0.5715, 0.6026], ["O", "2i", 0.3961, 0.0827, 0.1641]], "relaxed_in": "r²SCAN", "before_relaxation": {"source": "a calculated one from the Materials Project", "space_group": "P-1", "cell": {"a": 5.443, "b": 8.248, "c": 8.36, "alpha": 114.09, "beta": 107.34, "gamma": 95.42}, "sites": [["Yb", "2i", 0.3413, 0.2683, 0.4753], ["Zn", "1a", 0, 0, 0], ["Te", "2i", 0.384, 0.7365, 0.8542], ["S", "2i", 0.0747, 0.7774, 0.2673], ["O", "2i", 0.0486, 0.2209, 0.9165], ["O", "2i", 0.0649, 0.8122, 0.7766], ["O", "2i", 0.1349, 0.3158, 0.6963], ["O", "2i", 0.2041, 0.9654, 0.423], ["O", "2i", 0.282, 0.6713, 0.2584], ["O", "2i", 0.3635, 0.5797, 0.6112], ["O", "2i", 0.3845, 0.0711, 0.15]]}}, "notes_on_the_results": {"notes": ["Another state ties with parallel spins, which are shown by convention.", "The lowest orders that were compared lie within 1 meV per magnetic atom of each other, so in this method the crystal would order only below about 10 K, if at all, unless other pairs of spins couple more strongly.", "Started from a learned potential's guess instead, DFT relaxes the crystal into another form, which isn't clearly lower.", "The formation energy is relative to fcc Yb, hcp Zn, trigonal Te, orthorhombic S₈ and O₂ molecules.", "The relaxed crystal is itself among the listed phases, one from the Materials Project, and the Materials Project or the COD lists a sample in its space group.", "The magnetic order is undecided, since the lowest states are too close to rank with confidence.", "The band gap is indirect, from the zone-boundary point k = (0.5, 0.5, −0.5) to the zone-boundary point k = (0.5, 0, −0.5). Both edges of the gap belong to the minority spin. The least direct gap within one spin lies at the zone-boundary point k = (0.5, 0.5, −0.5). Here k is in the reciprocal axes of the conventional cell."]}, "run_times": {"relaxation_and_ground_state": ["The learned potential PET-MAD, first guess at the structure, which DFT may not use (21 atoms): 27 s on 4 vCPUs (AMD EPYC).", "r²SCAN single point, 49 runs: from 14 s (21 atoms, 80 k-points, light settings) to 5.9 min (21 atoms, 168 k-points, spin-polarised) on 16 vCPUs, summing to 98 min.", "r²SCAN relaxation, 3 runs (21 atoms, spin-polarised): from 3.9 min (80 k-points, 4 steps) to 17 min (80 k-points, 25 steps) on 16 vCPUs (AMD EPYC), summing to 29 min.", "r²SCAN single point with band energies, 3 runs (21 atoms, spin-polarised): from 76 s (45 k-points, bands at 16 k-points) to 3.6 min (160 k-points, bands at 246 k-points) on 16 vCPUs (AMD EPYC), summing to 7.8 min.", "r²SCAN+SOC single point with band energies, 2 runs (21 atoms, 45 k-points): 6.9 min (bands at 16 k-points) and 17 min (with a search for the band edges over many further k-points) on 16 vCPUs (AMD EPYC).", "Together these used 42 vCPU-hours."]}}